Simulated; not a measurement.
{"formula": "BiB3O6", "space_group": "C2", "property": "relaxed structure and ground state", "method": {"name": "rev-vdW-DF2", "program": "VASP 6.6.1", "in_general": "The crystal is relaxed with density functional theory in VASP, a plane-wave PAW code, using rev-vdW-DF2, a nonlocal van der Waals functional, with spin. DFT starts from a learned potential's guess (PET-MAD or PET-OMat) where that lies near the starting structure, and from the starting structure too where the guess goes far. A few collinear magnetic orders are tried wherever a moment survives, and the relaxation keeps the starting symmetry unless such an order lowers it. All this is at 0 K, for perfectly ordered crystals, without zero-point energy, spin–orbit coupling or a Hubbard U. VASP gives the energies, forces and stresses, and our own optimiser moves the atoms and the cell, with the stress corrected for the finite cutoff.", "caveats": ["Spin–orbit coupling, which is left out, may narrow this gap. In our tests on 266 insulators with bismuth, pooled over methods from PBE and r²SCAN to hybrids and G₀W₀, it took 0.45 eV off the gap in the median, and up to 1.7."]}, "structure": {"cell": {"a": 7.205, "b": 4.945, "c": 6.549, "beta": 104.88}, "sites": [["Bi", "2a", 0, 0, 0], ["B", "2b", 0, 0.6931, 0.5], ["B", "4c", 0.2487, 0.5436, 0.3053], ["O", "4c", 0.0919, 0.874, 0.6826], ["O", "4c", 0.1446, 0.5213, 0.4488], ["O", "4c", 0.2103, 0.6954, 0.1234]], "relaxed_in": "rev-vdW-DF2", "starting_structure": "a measured one from the Crystallography Open Database", "before_relaxation": {"space_group": "C2", "cell": {"a": 7.116, "b": 4.993, "c": 6.508, "beta": 105.62}, "sites": [["Bi", "2a", 0, 0, 0], ["B", "2b", 0, 0.709, 0.5], ["B", "4c", 0.248, 0.556, 0.306], ["O", "4c", 0.092, 0.885, 0.684], ["O", "4c", 0.146, 0.541, 0.451], ["O", "4c", 0.208, 0.706, 0.124]]}}, "values": {"volume_Å3_per_atom": 11.28, "density_g_per_cm3": 4.97, "formation_energy_eV_per_atom": -2.251, "band_gap_eV": 3.74, "least_direct_gap_eV": 4.14, "magnetic_order": "none"}, "measured": ["Measured at an unlisted temperature: a = 7.116 Å, b = 4.993 Å, c = 6.508 Å and β = 105.62° (Acta Crystallographica C 40, 343, 1984; COD 2018871). The relaxed volume is 1.3% larger. In the measured cell, the relaxed fractional coordinates put every atom within 0.07 Å of its measured place."], "notes_on_the_results": {"notes": ["Relaxed BiB₃O₆: space group C2, 10 atoms in the primitive cell, 11.28 Å³ per atom, 4.97 g/cm³", "Neighbours: Bi has 6 O (2 at 2.14, 2 at 2.42 and 2 at 2.61 Å, the nearest two 91° apart). B1 has 4 O (2 at 1.45 and 2 at 1.50 Å). B2 has 3 O (1 at 1.35, 1 at 1.37 and 1 at 1.41 Å). O1 has 2 B at 1.41 and 1.50 Å (126° apart) and 1 Bi at 2.42 Å. O2 has 2 B at 1.35 and 1.45 Å (132° apart). O3 has 1 B at 1.37 Å and 2 Bi at 2.14 and 2.61 Å.", "Formation energy: −2.251 eV per atom, from rhombohedral Bi (space group R-3m), α-rhombohedral B (space group R-3m) and O₂ molecules.", "Magnetism: no moments survive from a start with parallel spins.", "Band gap (rev-vdW-DF2): 3.74 eV, indirect, from the zone-boundary point k = (1, 0, −0.5) to the zone-boundary point k = (0, 0, 0.5). The least direct gap is 4.14 eV, at the zone-boundary point k = (0, 0, 0.5). Spin–orbit coupling, which is left out, may narrow this gap. In our tests on 266 insulators with bismuth, pooled over methods from PBE and r²SCAN to hybrids and G₀W₀, it took 0.45 eV off the gap in the median, and up to 1.7. Here k is in the reciprocal axes of the conventional cell."]}, "run_times": {"this_calculation": ["VASP, rev-vdW-DF2 single point, 2 runs (10 atoms): 36 s (48 k-points, spin-polarised, light settings) and 61 s (180 k-points) on 16 vCPUs (AMD EPYC).", "The learned potential PET-OMat, finite-difference Hessian to precondition DFT's relaxation (10 atoms): 14 s on 4 vCPUs (AMD EPYC).", "VASP, rev-vdW-DF2 relaxation (10 atoms, 48 k-points, 4 steps): 89 s on 16 vCPUs (AMD EPYC).", "VASP, rev-vdW-DF2 single point with band energies (10 atoms, 96 k-points, bands at 229 k-points): 2.0 min on 16 vCPUs (AMD EPYC).", "Together these used 83 vCPU-minutes."]}}